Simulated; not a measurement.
{"material": "AgTaO₃/BiAl₀.₂₅Sc₀.₇₅O₃ on AgTaO₃(001)", "family": "junctions of perovskite oxides", "design": {"substrate": "AgTaO3", "face": "001", "first": "AgTaO3", "second": "BiAl0.25Sc0.75O3"}, "junction": "AgTaO₃/BiAl₀.₂₅Sc₀.₇₅O₃ on AgTaO₃(001)", "structure": "perovskite", "substrate": "AgTaO₃", "face": "(001)", "method": {"program": "dft", "version": "0.2.0 for most permittivities and relaxations of superlattices", "settings": "PAW at 520 eV. Each layer is relaxed in r²SCAN as a strained bulk crystal. Its band edges are those of a dielectric-dependent hybrid, which is PBE0 with its share of exact exchange set once to the inverse of the layer's electronic permittivity in r²SCAN. r²SCAN adds the shifts from a finer k-mesh and from spin–orbit coupling. The potentials at the atoms of an r²SCAN superlattice line up the two layers, whose middles are held while the interfaces relax, and the barriers are the mean of its two interfaces'."}, "check_against_measurements": {"summary": "The barrier for holes was compared with five measured junctions (Schafranek et al., 2011; Treske et al., 2015; Baniecki et al., 2017; Kim et al., 2019; Hoffmann et al., 2026), which are too few for a verdict. Two of the five are photoemission values that their authors think 0.3 and 0.4 eV too small, and two more junctions were left out since laboratories disagree. Its mean error was 0.58 eV in a value, more than the measured values' mean size of 0.34 eV, and 0.43 eV in a change between two junctions, which beats predicting no change (0.73 eV) only through one of the five. Two barriers calculated as 1.1 eV were measured as 0.16 and 0.30 eV, and one calculated as −0.54 eV as 0.15 eV. HSE06, which hadn't been chosen beforehand, did better on the same five, with 0.37 eV in a value and 0.16 eV in a change. The barrier for electrons did worse than predicting no change, with a mean error of 1.2 eV on six junctions, whose values were derived from valence offsets and gaps, or from tunnelling fits that their authors call underestimates (Kim et al., 2017 and 2019; Cho et al., 2021). Alloys and the gaps are unchecked.", "properties": {"barrier for holes": {"bar": "missed, with too few cases, an error in a change of 0.43 eV, against a bar of 0.35 and 0.73 for predicting no change, and an error in a value of 0.58 eV, against a bar of 0.17", "least_change_taken_as_resolved": "0.75 eV"}}, "failed": {"barrier for electrons": "an error in a change of 0.83 eV, against a bar of 0.13 and 0.27 for predicting no change"}}, "warnings": "An alloy is one small ordered cell, the interfaces are undoped, and the atoms don't vibrate. Whether a layer could be grown, or would relax its strain, separate or take another structure, is untested. Each bulk layer keeps a centre of inversion, so a ferroelectric is calculated unpolarised. The superlattice's free planes can polarise. In five junctions with a titanate, barring their moves in the plane changed the r²SCAN line-up by up to 0.05 eV. Relaxed in the DFT code's r²SCAN, eleven alloys' lattice constants lay from 0.1% below to 0.8% above the interpolated ones, so an alloy's strains can be out by that much. Two B cations in equal amounts are in rock-salt order, whose gap may be far from a random alloy's. The layers share an AO plane at one interface and a BO₂ plane at the other, and the barriers are the mean of the two. Those planes leave no charge even where the cations' valences differ, so any electron gas is left out.", "definitions": "The barrier for electrons is the second layer's conduction edge less the first's, and that for holes is the first's valence edge less the second's. Of the four methods, the last is the result, and the only one that the check against measurements speaks of. The substrate only sets the lattice in the plane. Strain is positive under tension, against a lattice that in an alloy is interpolated linearly between calculated ones.", "barriers_from_the_first_layer_into_the_second_eV": {"r²SCAN": {"electrons": 1.027, "holes": -0.171}, "HSE06": {"electrons": 0.897, "holes": -0.502}, "dielectric-dependent hybrid": {"electrons": 0.874, "holes": -0.404}, "that hybrid with spin–orbit coupling": {"electrons": 0.325, "holes": -0.283}}, "calculated_alignment": "staggered (type II)", "layers": [{"material": "AgTaO₃", "is_an_ordered_model_of_an_alloy": false, "strains_along_the_cell_vectors_in_the_plane_percent": [0.0, 0.0], "principal_strains_in_the_plane_percent": [0.0, 0.0], "strain_along_the_growth_percent": 0.07, "mean_bonds_A": {"Ta–O": 1.99}, "mean_B_O_B_angles_degrees": {"in the plane": 161.3, "across the plane": 162.3}, "electronic_permittivity_r2scan": 5.93, "share_of_exact_exchange": 0.169, "orbitals_of_the_edges_r2scan": {"valence": {"O 2p": 0.436, "Ag 4d": 0.559}, "conduction": {"Ta 5d": 1.0}}, "gap_eV": {"r²SCAN": 2.314, "HSE06": 3.42, "dielectric-dependent hybrid": 3.431, "that hybrid with spin–orbit coupling": 3.324}, "structure_before_relaxing_A": {"symbols": ["O", "O", "O", "O", "O", "O", "O", "O", "O", "O", "O", "O", "Ta", "Ta", "Ta", "Ta", "Ag", "Ag", "Ag", "Ag"], "cell": [[5.554, 0.0, 0.0], [0.0, 5.554, 0.0], [0.0, 0.0, 7.854]], "positions": [[1.24965, 1.52735, -0.196364], [4.02665, 1.24965, 0.196364], [1.52735, 4.30435, -0.196364], [4.30435, 4.02665, 0.196364], [0.277681, 0.0, 1.9635], [2.499319, 2.777, 1.9635], [1.52735, 1.24965, 4.123364], [4.30435, 1.52735, 3.730636], [1.24965, 4.02665, 4.123364], [4.02665, 4.30435, 3.730636], [-0.277681, 0.0, 5.8905], [3.054681, 2.777, 5.8905], [0.0, 0.0, 0.0], [2.777, 2.777, 0.0], [0.0, 0.0, 3.927], [2.777, 2.777, 3.927], [2.777, 0.0, 1.9635], [0.0, 2.777, 1.9635], [2.777, 0.0, 5.8905], [0.0, 2.777, 5.8905]]}, "structure_after_relaxing_A": {"symbols": ["O", "O", "O", "O", "O", "O", "O", "O", "O", "O", "O", "O", "Ta", "Ta", "Ta", "Ta", "Ag", "Ag", "Ag", "Ag"], "cell": [[5.554, 0.0, 0.0], [0.0, 5.554, 0.0], [0.0, 0.131086, 7.859649]], "positions": [[1.218605, 1.688135, 7.64296], [3.995605, 1.219952, 0.21669], [1.558395, 4.465135, 7.64296], [4.335395, 3.996952, 0.21669], [0.306145, 0.032772, 1.964912], [2.470855, 2.809772, 1.964912], [1.558395, 1.285495, 4.146514], [4.335395, 1.622592, 3.713135], [1.218605, 4.062495, 4.146514], [3.995605, 4.399592, 3.713135], [5.247855, 0.098315, 5.894737], [3.083145, 2.875315, 5.894737], [0.0, -0.0, 0.0], [2.777, 2.777, -0.0], [0.0, 0.065543, 3.929825], [2.777, 2.842543, 3.929825], [2.769594, 0.032772, 1.964912], [0.007406, 2.809772, 1.964912], [2.784406, 0.098315, 5.894737], [-0.007406, 2.875315, 5.894737]]}}, {"material": "BiAl₀.₂₅Sc₀.₇₅O₃", "is_an_ordered_model_of_an_alloy": true, "strains_along_the_cell_vectors_in_the_plane_percent": [-1.0, -1.0], "principal_strains_in_the_plane_percent": [-1.0, -1.0], "strain_along_the_growth_percent": 1.05, "mean_bonds_A": {"Al–O": 1.954, "Sc–O": 2.099}, "mean_B_O_B_angles_degrees": {"in the plane": 146.5, "across the plane": 147.9}, "electronic_permittivity_r2scan": 6.11, "share_of_exact_exchange": 0.164, "orbitals_of_the_edges_r2scan": {"valence": {"O 2s": 0.005, "O 2p": 0.808, "Sc 4s": 0.005, "Sc 3d": 0.015, "Bi 6s": 0.155, "Bi 6p": 0.009}, "conduction": {"O 2s": 0.133, "O 2p": 0.143, "Sc 4s": 0.009, "Sc 3d": 0.149, "Bi 6p": 0.561}}, "gap_eV": {"r²SCAN": 3.17, "HSE06": 3.814, "dielectric-dependent hybrid": 3.901, "that hybrid with spin–orbit coupling": 3.366}, "structure_before_relaxing_A": {"symbols": ["O", "O", "O", "O", "O", "O", "O", "O", "O", "O", "O", "O", "Al", "Sc", "Sc", "Sc", "Bi", "Bi", "Bi", "Bi"], "cell": [[5.554, 0.0, 0.0], [0.0, 5.554, 0.0], [0.0, 0.0, 7.981902]], "positions": [[1.24965, 1.52735, -0.199541], [4.02665, 1.24965, 0.199541], [1.52735, 4.30435, -0.199541], [4.30435, 4.02665, 0.199541], [0.277709, 0.0, 1.995475], [2.499291, 2.777, 1.995475], [1.24965, 1.52735, 4.190492], [4.02665, 1.24965, 3.79141], [1.52735, 4.30435, 4.190492], [4.30435, 4.02665, 3.79141], [-0.277709, 0.0, 5.986426], [3.054709, 2.777, 5.986426], [0.0, 0.0, 0.0], [2.777, 2.777, 0.0], [0.0, 0.0, 3.990951], [2.777, 2.777, 3.990951], [2.777, 0.0, 1.995475], [0.0, 2.777, 1.995475], [2.777, 0.0, 5.986426], [0.0, 2.777, 5.986426]]}, "structure_after_relaxing_A": {"symbols": ["O", "O", "O", "O", "O", "O", "O", "O", "O", "O", "O", "O", "Al", "Sc", "Sc", "Sc", "Bi", "Bi", "Bi", "Bi"], "cell": [[5.554, 0.0, 0.0], [0.0, 5.554, 0.0], [0.000612, -0.011086, 8.017571]], "positions": [[1.032384, 1.578535, 7.652772], [3.975734, 1.079441, 0.403968], [1.578879, 4.463473, 7.613603], [4.522229, 3.964379, 0.364799], [0.549367, 0.137012, 1.896549], [2.207525, 2.90244, 1.98738], [1.04645, 1.708286, 4.443219], [3.811373, 1.037504, 3.587727], [1.74324, 4.50541, 4.429844], [4.508162, 3.834629, 3.574352], [5.005245, -0.148098, 6.121022], [3.347087, 2.640474, 6.030191], [-0.0, 0.0, 0.0], [2.777, 2.777, 0.0], [0.000306, -0.005543, 4.008785], [2.777306, 2.771457, 4.008785], [2.833504, -0.191672, 1.970716], [-0.036584, 2.555746, 1.935875], [2.721109, 0.180587, 6.046854], [0.037197, 2.987168, 6.081695]]}}], "superlattice": {"thicknesses_A": {"AgTaO₃": 21.6, "BiAl₀.₂₅Sc₀.₇₅O₃": 26.1}, "atoms_held": [1, 3, 6, 8, 11, 14, 17, 20, 23, 26, 29, 31, 34, 36, 39, 42, 45, 48, 51, 53, 56, 59, 63, 66, 70, 73, 76, 79, 82, 85, 89, 92, 95, 98, 102, 105, 108, 111, 115, 118], "structure_before_relaxing_A": {"symbols": ["O", "O", "O", "O", "O", "O", "O", "O", "O", "O", "O", "O", "O", "O", "O", "O", "O", "O", "O", "O", "O", "O", "O", "O", "O", "O", "O", "O", "O", "O", "O", "O", "O", "Ta", "Ta", "Ta", "Ta", "Ta", "Ta", "Ta", "Ta", "Ta", "Ta", "Ta", "Ag", "Ag", "Ag", "Ag", "Ag", "Ag", "Ag", "Ag", "Ag", "Ag", "Ag", "O", "O", "O", "O", "O", "O", "O", "O", "O", "O", "O", "O", "O", "O", "O", "O", "O", "O", "O", "O", "O", "O", "O", "O", "O", "O", "O", "O", "O", "O", "O", "O", "O", "O", "O", "O", "O", "O", "O", "Al", "Al", "Al", "Sc", "Sc", "Sc", "Sc", "Sc", "Sc", "Sc", "Sc", "Sc", "Sc", "Bi", "Bi", "Bi", "Bi", "Bi", "Bi", "Bi", "Bi", "Bi", "Bi", "Bi", "Bi", "Bi"], "cell": [[5.554, 0.0, 0.0], [0.0, 5.554, 0.0], [0.001989, 0.324457, 47.671141]], "positions": [[1.220594, 1.881506, 47.454451], [1.218605, 1.688135, 7.64296], [1.218605, 1.819221, 15.502609], [3.995605, 1.351038, 8.076339], [3.995605, 1.482124, 15.935988], [1.560384, 4.658506, 47.454451], [1.558395, 4.465135, 7.64296], [1.558395, 4.596221, 15.502609], [4.335395, 4.128038, 8.076339], [4.335395, 4.259124, 15.935988], [0.306145, 0.032772, 1.964912], [0.306145, 0.163858, 9.824561], [0.306145, 0.294944, 17.68421], [2.470855, 2.809772, 1.964912], [2.470855, 2.940858, 9.824561], [2.470855, 3.071944, 17.68421], [1.558395, 1.285495, 4.146514], [1.558395, 1.416581, 12.006163], [1.558395, 1.547667, 19.865812], [4.335395, 1.622592, 3.713135], [4.335395, 1.753678, 11.572784], [4.335395, 1.884764, 19.432433], [1.218605, 4.062495, 4.146514], [1.218605, 4.193581, 12.006163], [1.218605, 4.324667, 19.865812], [3.995605, 4.399592, 3.713135], [3.995605, 4.530678, 11.572784], [3.995605, 4.661764, 19.432433], [5.247855, 0.098315, 5.894737], [5.247855, 0.229401, 13.754386], [3.083145, 2.875315, 5.894737], [3.083145, 3.006401, 13.754386], [3.083145, 3.137487, 21.614035], [0.0, -0.0, -0.0], [5.554, 0.131086, 7.859649], [5.554, 0.262172, 15.719298], [2.777, 2.908086, 7.859649], [2.777, 3.039172, 15.719298], [5.554, 0.065543, 3.929825], [5.554, 0.196629, 11.789474], [5.554, 0.327715, 19.649123], [2.777, 2.842543, 3.929825], [2.777, 2.973629, 11.789474], [2.777, 3.104715, 19.649123], [2.769594, 0.032772, 1.964912], [2.769594, 0.163858, 9.824561], [2.769594, 0.294944, 17.68421], [0.007406, 2.809772, 1.964912], [0.007406, 2.940858, 9.824561], [0.007406, 3.071944, 17.68421], [2.784406, 0.098315, 5.894737], [2.784406, 0.229401, 13.754386], [5.546594, 2.875315, 5.894737], [5.546594, 3.006401, 13.754386], [5.546594, 3.137487, 21.614035], [1.031925, 1.947336, 23.253629], [1.032537, 1.93625, 31.2712], [1.033149, 1.925164, 39.288771], [3.975887, 1.437156, 24.022396], [3.976499, 1.42607, 32.039967], [3.977111, 1.414984, 40.057538], [3.975734, 1.079441, 0.403968], [1.57842, 4.832274, 23.21446], [1.579032, 4.821188, 31.232031], [1.579644, 4.810102, 39.249602], [4.522382, 4.322094, 23.983227], [4.522994, 4.311008, 32.000798], [4.523606, 4.299922, 40.018369], [4.522229, 3.964379, 0.364799], [0.54952, 0.494727, 25.514977], [0.550132, 0.483641, 33.532548], [0.550744, 0.472555, 41.550119], [2.207678, 3.260155, 25.605808], [2.20829, 3.249069, 33.623379], [2.208902, 3.237983, 41.64095], [1.046603, 2.066001, 28.061647], [1.047215, 2.054915, 36.079218], [1.047827, 2.043829, 44.096789], [3.811526, 1.395219, 27.206155], [3.812138, 1.384133, 35.223726], [3.81275, 1.373047, 43.241297], [1.743393, 4.863125, 28.048272], [1.744005, 4.852039, 36.065843], [1.744617, 4.840953, 44.083414], [4.508315, 4.192344, 27.19278], [4.508927, 4.181258, 35.210351], [4.509539, 4.170172, 43.227922], [5.004786, 0.220703, 21.721879], [5.005398, 0.209617, 29.73945], [5.00601, 5.752531, 37.757021], [5.006622, 5.741445, 45.774592], [3.34724, 2.998189, 29.648619], [3.347852, 2.987103, 37.66619], [3.348464, 2.976017, 45.683761], [5.554153, 0.357715, 23.618428], [5.554765, 0.346629, 31.635999], [5.555377, 0.335543, 39.65357], [2.777153, 3.134715, 23.618428], [2.777765, 3.123629, 31.635999], [2.778377, 3.112543, 39.65357], [2.777, 2.777, 0.0], [5.554459, 0.352172, 27.627213], [5.555071, 0.341086, 35.644784], [5.555683, 0.33, 43.662355], [2.777459, 3.129172, 27.627213], [2.778071, 3.118086, 35.644784], [2.778683, 3.107, 43.662355], [2.833657, 5.720043, 25.589144], [2.834269, 5.708957, 33.606715], [2.834881, 5.697871, 41.624286], [5.517569, 2.913461, 25.554303], [5.518181, 2.902375, 33.571874], [5.518793, 2.891289, 41.589445], [2.72065, 0.549388, 21.647711], [2.721262, 0.538302, 29.665282], [2.721874, 0.527216, 37.682853], [2.722486, 0.51613, 45.700424], [0.03735, 3.344883, 29.700123], [0.037962, 3.333797, 37.717694], [0.038574, 3.322711, 45.735265]]}, "structure_after_relaxing_A": {"symbols": ["O", "O", "O", "O", "O", "O", "O", "O", "O", "O", "O", "O", "O", "O", "O", "O", "O", "O", "O", "O", "O", "O", "O", "O", "O", "O", "O", "O", "O", "O", "O", "O", "O", "Ta", "Ta", "Ta", "Ta", "Ta", "Ta", "Ta", "Ta", "Ta", "Ta", "Ta", "Ag", "Ag", "Ag", "Ag", "Ag", "Ag", "Ag", "Ag", "Ag", "Ag", "Ag", "O", "O", "O", "O", "O", "O", "O", "O", "O", "O", "O", "O", "O", "O", "O", "O", "O", "O", "O", "O", "O", "O", "O", "O", "O", "O", "O", "O", "O", "O", "O", "O", "O", "O", "O", "O", "O", "O", "O", "Al", "Al", "Al", "Sc", "Sc", "Sc", "Sc", "Sc", "Sc", "Sc", "Sc", "Sc", "Sc", "Bi", "Bi", "Bi", "Bi", "Bi", "Bi", "Bi", "Bi", "Bi", "Bi", "Bi", "Bi", "Bi"], "cell": [[5.554, 0.0, 0.0], [0.0, 5.554, 0.0], [0.001989, 0.324457, 47.671141]], "positions": [[1.108388, 1.845454, 47.17816], [1.218605, 1.688135, 7.64296], [1.219542, 1.810611, 15.481061], [3.995605, 1.351038, 8.076339], [3.99792, 1.496566, 15.935836], [1.574623, 4.730676, 47.168897], [1.558395, 4.465135, 7.64296], [1.542431, 4.586112, 15.510193], [4.335395, 4.128038, 8.076339], [4.309326, 4.272646, 15.96211], [0.388316, 0.068831, 1.965901], [0.306145, 0.163858, 9.824561], [0.309804, 0.34394, 17.699681], [2.38057, 2.848539, 2.042346], [2.470855, 2.940858, 9.824561], [2.421836, 3.041011, 17.675394], [1.552157, 1.30193, 4.195667], [1.558395, 1.416581, 12.006163], [1.272202, 1.76455, 19.974505], [4.335336, 1.60335, 3.698157], [4.335395, 1.753678, 11.572784], [3.984376, 1.485362, 19.450721], [1.253261, 4.105198, 4.209519], [1.218605, 4.193581, 12.006163], [1.529593, 4.586997, 19.884267], [4.050737, 4.381853, 3.696772], [3.995605, 4.530678, 11.572784], [4.311413, 4.287288, 19.373587], [5.217729, 0.111126, 5.90278], [5.247855, 0.229401, 13.754386], [3.104488, 2.883888, 5.911798], [3.083145, 3.006401, 13.754386], [3.15035, 2.987169, 21.545247], [-0.036027, 0.002443, 0.094884], [5.554, 0.131086, 7.859649], [5.546293, 0.244913, 15.749981], [2.777, 2.908086, 7.859649], [2.761634, 3.019351, 15.697267], [5.572975, 0.052003, 3.98962], [5.554, 0.196629, 11.789474], [5.502254, 0.332731, 19.716775], [2.792551, 2.829805, 3.917364], [2.777, 2.973629, 11.789474], [2.765308, 3.149033, 19.603915], [2.783418, 0.006472, 1.991306], [2.769594, 0.163858, 9.824561], [2.746914, 0.255714, 17.669226], [0.012756, 2.765278, 1.971297], [0.007406, 2.940858, 9.824561], [-0.015027, 2.993164, 17.688814], [2.776338, 0.103826, 5.913515], [2.784406, 0.229401, 13.754386], [5.544718, 2.877157, 5.903862], [5.546594, 3.006401, 13.754386], [5.541198, 3.194905, 21.773976], [1.204835, 1.797844, 23.207179], [1.032537, 1.93625, 31.2712], [1.031711, 1.921234, 39.27419], [3.957319, 1.361789, 23.784592], [3.976499, 1.42607, 32.039967], [3.972553, 1.410176, 40.036321], [3.882053, 0.990158, 0.185522], [1.638519, 4.844741, 23.396237], [1.579032, 4.821188, 31.232031], [1.576096, 4.804426, 39.234159], [4.478166, 4.344963, 24.044698], [4.522994, 4.311008, 32.000798], [4.522525, 4.292438, 40.001435], [4.57373, 3.829253, 0.15863], [0.499545, 0.485573, 25.520196], [0.550132, 0.483641, 33.532548], [0.541383, 0.459534, 41.505038], [2.208549, 3.298236, 25.600874], [2.20829, 3.249069, 33.623379], [2.209276, 3.226094, 41.612257], [1.053793, 2.074341, 28.044987], [1.047215, 2.054915, 36.079218], [1.077114, 2.005345, 44.051108], [3.823449, 1.405137, 27.200359], [3.812138, 1.384133, 35.223726], [3.815324, 1.361481, 43.20066], [1.763281, 4.875893, 28.019603], [1.744005, 4.852039, 36.065843], [1.752046, 4.839716, 43.983901], [4.557083, 4.157937, 27.200815], [4.508927, 4.181258, 35.210351], [4.540871, 4.127808, 43.233062], [5.229116, 0.158068, 21.645383], [5.005933, 0.20323, 29.733735], [5.00601, 5.752531, 37.757021], [5.022341, 5.711596, 45.665264], [3.348564, 3.013818, 29.647668], [3.347852, 2.987103, 37.66619], [3.329614, 2.929369, 45.644999], [5.576579, 0.298756, 23.601539], [5.554765, 0.346629, 31.635999], [5.547682, 0.332054, 39.629863], [2.786641, 3.161943, 23.562862], [2.777765, 3.123629, 31.635999], [2.777811, 3.107654, 39.637906], [2.782858, 2.804255, 0.06521], [5.540864, 0.37076, 27.615214], [5.555071, 0.341086, 35.644784], [5.56829, 0.32143, 43.584092], [2.789648, 3.116465, 27.629473], [2.778071, 3.118086, 35.644784], [2.771344, 3.106436, 43.628863], [2.758457, 5.679283, 25.530257], [2.834269, 5.708957, 33.606715], [2.813082, 5.692743, 41.601635], [5.515977, 2.96403, 25.579488], [5.518181, 2.902375, 33.571874], [5.515706, 2.88509, 41.556057], [2.663681, 0.635333, 21.9042], [2.717993, 0.532639, 29.652696], [2.721874, 0.527216, 37.682853], [2.711975, 0.574809, 45.627807], [0.037289, 3.352565, 29.6973], [0.037962, 3.333797, 37.717694], [-0.01458, 3.342264, 45.645212]]}}, "run_times": ["r²SCAN relaxation of a strained layer in the DFT code, 4 runs (20 atoms): 20 to 151 s each on 16 vCPUs (AMD EPYC, Intel Xeon).", "r²SCAN bands and permittivity of a strained layer in the DFT code, 2 runs (20 atoms): 118 to 217 s each on 16 vCPUs (AMD EPYC, Intel Xeon).", "r²SCAN, HSE06, dielectric-dependent hybrid and spin–orbit levels of a strained layer in the DFT code, 2 runs (20 atoms): 158 to 222 s each on 16 vCPUs (AMD EPYC, Intel Xeon).", "r²SCAN relaxation of the superlattice (120 atoms): 582 s on 16 vCPUs (Intel Xeon)."]}